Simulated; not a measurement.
{"subject": "Diffusion of one Cr adatom at an A step (with a square microfacet) of Pd(111)", "series": ["Adatoms at an A step (with a square microfacet) of Pd(111), in which the adatom changes", "Cr adatoms at an A step (with a square microfacet) of metals' close-packed faces, in which the substrate's metal changes"], "substrate": "The cell has Pd₈₀ and one adatom, in 10.96 × 11.30 Å at 90°, and is 24.4 Å high. It was cut from the fcc crystal (a = 3.875 Å in PBEsol), with close-packed rows along x, and its lowest 40 atoms are held. The slab is the vicinal (3 2 2) face, whose straight steps have no kinks and lie only four or five rows apart. The clean slab was relaxed in each semilocal method, also from one random shake, which found nothing lower by over 0.02 eV. No other reconstruction was tried, whatever the real face does.", "method": {"PBEsol": "Plane-wave PAW in the DFT code, with a cutoff of 420 eV (the middle of a smooth one), 3 × 3 k-points centred on Γ, Gaussian smearing of 0.15 eV extrapolated to zero, and a dipole correction. Spin is collinear, with a free moment. Each site and saddle is converged to 0.03 eV/Å on DFT's own forces, and each saddle's DFT curvature along its path is negative or nearly zero, unless a doubt says otherwise. Forces had an SCF tolerance of 1e-6 eV an atom, which is looser than the default. Each energy had the default, and the program's search for lower electronic states. In a magnetic slab that search keeps the order of the slab's moments.", "r²SCAN+rVV10": "Converged in the same way at its own lattice constant (+0.4%), with a cutoff of 510 eV. Its points began at PBEsol's, and it had no search of its own for other sites or paths.", "RPBE": "Converged in the same way at its own lattice constant (+2.7%), with a cutoff of 420 eV. PBEsol's points didn't give its barriers, so it had a search of its own, from those paths.", "search": "The learned potential PET-OMat-S v1.0.0, corrected to this case's 30 PBEsol points, proposed the structures. From 19 unlike places it found 7 sites and traced 4 paths between sites, and 3 exchanges with one surface atom, of which DFT followed the lowest if it came within about 0.6 eV of the hops. Every energy here is DFT's, but which sites a saddle joins, and the stability of each point in other directions, rest on that corrected potential.", "left_out": "The energies have no zero-point or thermal part, and no spin–orbit coupling. The cell is neutral, and the surface has no defects but those named."}, "known_errors": ["Against 5 measured barriers along steps, r²SCAN+rVV10's median error is 35% (0.27 eV), and against 10 measured Ehrlich–Schwoebel barriers it is 0.15 eV (120% of their mean size), with 0.68 eV the worst. PBEsol's are 39% and 136%, and RPBE's 30% and 98%. Always guessing the median measured value would err by 18% and 0.05 eV (44%), so both miss our marks. It was noticed afterwards that one measured descent probably counts from a trap at the step's brink. Counted so, r²SCAN+rVV10's median error falls to 0.10 eV (85%), which still misses. Real steps have kinks, at which descent can be easier. On flat faces, mostly of metals, r²SCAN+rVV10's barriers have a median error of 26% against 87 measurements, which misses our mark of 20%.", "Against 26 measured adsorption energies of metal atoms, nearly all on metals, r²SCAN+rVV10's median error is 26% (0.53 eV; always guessing the measured median gives 15%), and it binds too strongly in 21. That misses our mark of 10%.", "A harder search from other starts, begun on another potential, was made for 7 random cases of this sort (1 slower one had not ended, and may do worse). It changed none of 27 barriers by over 0.03 eV, and 1 more had a value in only one of the searches. Rearranged structures are only met by chance, and it met one over 0.1 eV below the usual search's lowest in none of those cases.", "In 4 random cases at steps, one more layer with a finer k-mesh and more vacuum changed barriers by a mean of 0.02 eV (4% of their mean size) and at most 0.05 eV, and adsorption energies by a mean of 0.01 eV (1% or less of their mean size) and at most 0.01 eV. It changed one case's Ehrlich–Schwoebel barriers by more, from +0.09 to -0.06 eV by a hop, and from -0.07 to -0.16 by exchange. Wider terraces weren't tried. "], "meanings": "An adsorption energy is from the clean slab and the free atom, and is negative where the atom binds. The terrace's hop runs along the step, between the first and second rows behind the edge's own. A barrier for descending counts from the lowest site at the brink, or from the terrace's if the brink has none. An Ehrlich–Schwoebel barrier is the descent's saddle less that of the terrace's hop. In an exchange the adatom takes the place of an atom of the edge, and pushes it out to the step's foot. Exchange on the terrace and along the foot isn't covered, though on some (100) faces it is the terrace's easier move.", "doubts": ["Some of these results are doubtful; see the notes after them."], "energies_eV": {"barrier for hopping on the terrace": {"PBEsol": 0.077, "r²SCAN+rVV10": 0.083, "RPBE": 0.071}, "barrier for hopping along the step's foot": {"PBEsol": 0.54, "r²SCAN+rVV10": 0.401, "RPBE": 0.443}, "barrier for descending by a hop": {"PBEsol": 0.62, "r²SCAN+rVV10": 0.57, "RPBE": 0.523}, "Ehrlich–Schwoebel barrier, by a hop": {"PBEsol": 0.597, "r²SCAN+rVV10": 0.569, "RPBE": 0.494}, "barrier for descending by exchange": {"PBEsol": 0.156, "r²SCAN+rVV10": 0.295, "RPBE": 0.161}, "Ehrlich–Schwoebel barrier, by exchange": {"PBEsol": 0.133, "r²SCAN+rVV10": 0.294, "RPBE": 0.131}, "energy at the step's foot, from the terrace": {"PBEsol": -1.036, "r²SCAN+rVV10": -0.874, "RPBE": -0.838}, "adsorption energy at the step's foot": {"PBEsol": -4.384, "r²SCAN+rVV10": -3.909, "RPBE": -3.398}}, "agreement_between_methods": ["The barrier for hopping along the step's foot spans 0.139 eV among these 3 methods, or 30% of their mean size.", "The adsorption energy at the step's foot spans 0.986 eV among these 3 methods, or 25% of their mean size.", "Of descent by a hop and descent by exchange, descent by exchange is lower in PBEsol, r²SCAN+rVV10 and RPBE.", "They agree on the sign of each energy that more than one of them gives."], "rates_per_second": {"about": "At 25, 100, 250 and 400 °C, for crossing one copy of that saddle from the site that its barrier counts from, by transition-state theory with no tunnelling or recrossing. Every method takes PBEsol's prefactors, which treat the adatom alone, on a held slab, as a quantum harmonic oscillator. The prefactors haven't been checked against measurements, and an error of 0.1 eV in a barrier changes a rate 49-fold at 25 °C and 5.6-fold at 400 °C.", "hopping on the terrace": {"prefactor": "2.2e12, 2.2e12, 2.2e12, 2.2e12 (from vibrations of 3.0, 3.3 and 5.6 THz at the site, and 4.5 and 5.6 THz across the saddle)", "note": "The barrier is under 3 kT from 25 °C in PBEsol and RPBE, and from 100 °C in r²SCAN+rVV10. The motion is then no longer by separate hops, and the rate is only a scale.", "PBEsol": "1.1e11, 2.0e11, 4.0e11, 5.9e11", "r²SCAN+rVV10": "8.8e10, 1.7e11, 3.5e11, 5.3e11", "RPBE": "1.4e11, 2.4e11, 4.6e11, 6.5e11", "fastest_over_slowest": "1.6, 1.5, 1.3, 1.2"}, "hopping along the step's foot": {"prefactor": "5.1e12, 5.0e12, 5.0e12, 5.0e12 (from vibrations of 4.4, 4.6 and 5.4 THz at the site, and 3.6 and 6.0 THz across the saddle)", "PBEsol": "3.8e3, 2.6e5, 3.1e7, 4.5e8", "r²SCAN+rVV10": "8.4e5, 1.9e7, 6.8e8, 5.0e9", "RPBE": "1.6e5, 5.2e6, 2.7e8, 2.4e9", "fastest_over_slowest": "2.2e2, 75, 22, 11"}, "descending by a hop": {"prefactor": "2.4e12, 2.4e12, 2.4e12, 2.4e12 (from vibrations of 2.9, 3.4 and 5.5 THz at the site, and 4.3 and 5.2 THz across the saddle)", "PBEsol": "8.0e1, 1.0e4, 2.6e6, 5.5e7", "r²SCAN+rVV10": "5.6e2, 4.9e4, 7.8e6, 1.3e8", "RPBE": "3.5e3, 2.1e5, 2.2e7, 2.9e8", "fastest_over_slowest": "44, 20, 8.6, 5.3"}, "descending by exchange": {"prefactor": "2.2e12, 2.2e12, 2.2e12, 2.2e12 (assumed to be that for hopping on the terrace, so these rates may be tenfold off or more)", "note": "The barrier is under 3 kT from 400 °C in PBEsol and RPBE. The motion is then no longer by separate hops, and the rate is only a scale.", "PBEsol": "5.1e9, 1.7e10, 7.0e10, 1.5e11", "r²SCAN+rVV10": "2.3e7, 2.3e8, 3.2e9, 1.4e10", "RPBE": "4.2e9, 1.5e10, 6.3e10, 1.4e11", "fastest_over_slowest": "2.2e2, 75, 22, 11"}}, "sites_and_saddles_in_PBEsol": {"terrace site": {"nearest_neighbours_A": "2 Pd at 2.43, 1 Pd at 2.44", "distance_beyond_the_edge's_row_A": -3.89, "height_over_the_edge's_row_A": 1.91, "most_displaced_atom_of_the_slab": "Pd, by 0.07 Å", "adatom's_Bader_charge_e": 0.76, "adatom's_Hirshfeld_moment_muB": -3.81, "cell's_moment_muB": 1.88, "change_in_the_work_function_eV": -0.62, "atoms_around_the_adatom_A": "Cr 0.00 0.00 0.00; Pd 1.42 0.41 -1.93; Pd -1.43 0.41 -1.93; Pd 0.00 -1.96 -1.46; Pd 0.00 2.68 -2.34; Pd 2.73 -1.90 -1.46; Pd -2.74 -1.90 -1.46"}, "saddle on the terrace": {"energy_over_the_terrace_site_eV": 0.077, "nearest_neighbours_A": "2 Pd at 2.36", "distance_beyond_the_edge's_row_A": -3.47, "height_over_the_edge's_row_A": 1.87, "most_displaced_atom_of_the_slab": "Pd, by 0.16 Å", "adatom's_Bader_charge_e": 0.76, "adatom's_Hirshfeld_moment_muB": -3.82, "cell's_moment_muB": 1.87, "change_in_the_work_function_eV": -0.6, "adatom's_rough_share_of_the_motion_along_the_path": 0.99, "atoms_around_the_adatom_A": "Cr 0.00 0.00 0.00; Pd -0.73 -1.62 -1.56; Pd 0.77 0.88 -2.05; Pd -1.98 0.78 -1.88; Pd 2.03 -1.44 -1.44; Pd -0.65 3.11 -2.40; Pd -3.42 -1.51 -1.52; Pd 0.70 -3.81 -1.13; Pd 3.47 0.82 -1.96; Pd 0.71 -1.21 -3.86"}, "site at the brink": {"energy_over_the_terrace_site_eV": 0.054, "nearest_neighbours_A": "2 Pd at 2.42, 1 Pd at 2.47", "distance_beyond_the_edge's_row_A": -1.56, "height_over_the_edge's_row_A": 1.88, "most_displaced_atom_of_the_slab": "Pd, by 0.07 Å", "adatom's_Bader_charge_e": 0.73, "adatom's_Hirshfeld_moment_muB": -3.85, "cell's_moment_muB": 2.2, "change_in_the_work_function_eV": -0.64, "atoms_around_the_adatom_A": "Cr 0.00 0.00 0.00; Pd -1.42 0.41 -1.92; Pd 1.42 0.41 -1.92; Pd 0.00 -1.96 -1.50; Pd 0.00 2.67 -2.33; Pd -2.74 -1.90 -1.51; Pd 2.74 -1.90 -1.51"}, "saddle of the descent by a hop": {"energy_over_the_terrace_site_eV": 0.674, "nearest_neighbours_A": "2 Pd at 2.36", "distance_beyond_the_edge's_row_A": 0.89, "height_over_the_edge's_row_A": 1.64, "most_displaced_atom_of_the_slab": "Pd, by 0.11 Å", "adatom's_Bader_charge_e": 0.66, "adatom's_Hirshfeld_moment_muB": -4.12, "cell's_moment_muB": 1.27, "change_in_the_work_function_eV": -0.68, "adatom's_rough_share_of_the_motion_along_the_path": 0.96, "atoms_around_the_adatom_A": "Cr 0.00 0.00 0.00; Pd -1.48 0.54 -1.76; Pd 1.48 0.54 -1.76; Pd 0.00 2.79 -2.12; Pd -1.37 -1.58 -3.42; Pd 1.37 -1.58 -3.42; Pd 0.00 0.74 -4.02"}, "saddle of the descent by exchange": {"energy_over_the_terrace_site_eV": 0.21, "nearest_neighbours_A": "1 Pd at 2.25, 1 Pd at 2.29, 1 Pd at 2.53, 1 Pd at 2.58", "distance_beyond_the_edge's_row_A": -0.84, "height_over_the_edge's_row_A": 1.29, "most_displaced_atom_of_the_slab": "Pd, by 0.88 Å", "adatom's_Bader_charge_e": 0.8, "adatom's_Hirshfeld_moment_muB": -3.09, "cell's_moment_muB": 2.62, "change_in_the_work_function_eV": -0.33, "adatom's_rough_share_of_the_motion_along_the_path": 0.43, "atoms_around_the_adatom_A": "Cr 0.00 0.00 0.00; Pd 0.86 -1.85 -0.96; Pd -0.99 1.36 -1.55; Pd 1.78 1.13 -1.40; Pd -2.15 -1.03 -0.98; Pd -0.86 -0.88 -3.26; Pd 3.34 -1.08 -1.02; Pd 1.83 -0.88 -3.31; Pd 0.45 3.52 -1.93; Pd 0.46 1.46 -3.81; Pd -3.67 1.24 -1.49"}, "site at the step's foot": {"energy_over_the_terrace_site_eV": -1.036, "nearest_neighbours_A": "2 Pd at 2.43, 2 Pd at 2.54, 1 Pd at 2.60", "distance_beyond_the_edge's_row_A": 2.2, "height_over_the_edge's_row_A": -0.22, "most_displaced_atom_of_the_slab": "Pd, by 0.10 Å", "adatom's_Bader_charge_e": 0.85, "adatom's_Hirshfeld_moment_muB": -3.26, "cell's_moment_muB": 3.63, "change_in_the_work_function_eV": -0.21, "atoms_around_the_adatom_A": "Cr 0.00 0.00 0.00; Pd 1.44 0.08 -1.95; Pd -1.44 0.08 -1.95; Pd 1.37 2.13 -0.16; Pd -1.37 2.13 -0.16; Pd 0.00 -2.20 -1.39; Pd 0.00 2.41 -2.48; Pd 2.75 -2.24 -1.46; Pd -2.75 -2.24 -1.46"}, "saddle along the step's foot": {"energy_over_the_terrace_site_eV": -0.497, "nearest_neighbours_A": "1 Pd at 2.34, 1 Pd at 2.60, 1 Pd at 2.62, 1 Pd at 2.63", "distance_beyond_the_edge's_row_A": 2.79, "height_over_the_edge's_row_A": -0.22, "most_displaced_atom_of_the_slab": "Pd, by 0.24 Å", "adatom's_Bader_charge_e": 0.81, "adatom's_Hirshfeld_moment_muB": -3.69, "cell's_moment_muB": 2.25, "change_in_the_work_function_eV": -0.3, "adatom's_rough_share_of_the_motion_along_the_path": 0.94, "atoms_around_the_adatom_A": "Cr 0.00 0.00 0.00; Pd 0.00 0.68 -2.24; Pd 0.00 2.59 -0.30; Pd -1.36 -1.66 -1.52; Pd 1.36 -1.66 -1.52; Pd -2.74 0.64 -1.98; Pd 2.74 0.64 -1.98; Pd -2.74 2.71 -0.31; Pd 2.74 2.71 -0.31; Pd 0.00 -3.99 -1.13; Pd 0.00 -1.34 -3.97"}}, "clean_surface": {"work_function_eV": {"PBEsol": 5.22, "r²SCAN+rVV10": 5.1, "RPBE": 4.89}, "largest_Hirshfeld_moment_of_an_atom_muB": {"PBEsol": 0.0, "r²SCAN+rVV10": 0.48, "RPBE": 0.37}}, "free_atom": {"moment_muB": {"PBEsol": 6.0, "r²SCAN+rVV10": 6.0, "RPBE": 6.0}}, "notes_on_the_results": {"doubts": ["The clean slab is magnetic in r²SCAN+rVV10 (up to 0.48 μB on an atom) and RPBE (up to 0.37 μB on an atom), but not in PBEsol. That magnetism may be an error of the functional, which its values then carry."]}, "run_times": ["r²SCAN+rVV10 relaxation of a bulk metal in the DFT code (1 atoms): 9 s on 8 vCPUs (AMD EPYC).", "r²SCAN+rVV10 relaxation of a clean slab (80 atoms): 2,208 s on 16 vCPUs (AMD EPYC).", "PBEsol relaxation of a bulk metal in the DFT code (1 atoms): 7 s on 8 vCPUs (AMD EPYC).", "PBEsol relaxation of a clean slab, 2 runs (80 atoms): 190 to 697 s each on 16 vCPUs (Intel Xeon).", "search for sites and paths on the learned potential PET-OMat-S v1.0.0 (81 atoms): 161 s on 8 vCPUs (AMD EPYC).", "PBEsol single points that steer the search in the DFT code, 7 runs (81 atoms): 16 to 33 s each on one H100.", "search for sites and paths on the learned potential PET-OMat-S v1.0.0, corrected to the DFT points so far, 6 runs (81 atoms): 100 to 226 s each on 8 vCPUs (AMD EPYC, Intel Xeon).", "PBEsol points that settle a minimum, and its search for lower states, in the DFT code, 4 runs (81 atoms): 27 to 44 s each on one H100.", "PBEsol points that settle a saddle, and its search for lower states, in the DFT code, 4 runs (81 atoms): 39 to 48 s each on one H100.", "PBEsol single point of a clean slab, with the search for lower states, in the DFT code (80 atoms): 1,566 s on 16 vCPUs (Intel Xeon).", "PBEsol states of a free atom in the DFT code (1 atoms): 10 s on 8 vCPUs (AMD EPYC).", "PBEsol single points for the adatom's vibrations in the DFT code, 6 runs (81 atoms): 31 to 48 s each on one H100.", "r²SCAN+rVV10 single point of a clean slab, with the search for lower states, in the DFT code (80 atoms): 855 s on 16 vCPUs (Intel Xeon).", "r²SCAN+rVV10 states of a free atom in the DFT code (1 atoms): 31 s on 8 vCPUs (AMD EPYC).", "r²SCAN+rVV10 points that settle a minimum, and its search for lower states, in the DFT code, 3 runs (81 atoms): 49 to 55 s each on one H100.", "r²SCAN+rVV10 points that settle a saddle, and its search for lower states, in the DFT code, 4 runs (81 atoms): 63 to 99 s each on one H100.", "RPBE relaxation of a bulk metal in the DFT code (1 atoms): 12 s on 8 vCPUs (AMD EPYC).", "RPBE relaxation of a clean slab, 2 runs (80 atoms): 157 to 721 s each on 16 vCPUs (AMD EPYC 9755).", "RPBE single point of a clean slab, with the search for lower states, in the DFT code (80 atoms): 716 s on 16 vCPUs (AMD EPYC 9755).", "RPBE states of a free atom in the DFT code (1 atoms): 10 s on 8 vCPUs (AMD EPYC).", "RPBE points that settle a minimum, and its search for lower states, in the DFT code, 3 runs (81 atoms): 37 to 47 s each on one H100.", "RPBE points that settle a saddle, and its search for lower states, in the DFT code, 5 runs (81 atoms): 39 to 93 s each on one H100.", "RPBE single points that steer the search in the DFT code, 3 runs (81 atoms): 25 to 32 s each on one H100."]}